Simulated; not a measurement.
{"formula": "Pd2AsO6", "space_group": "P4_2/mnm", "property": "band gap", "method": {"name": "HSE06, without phonons or spin–orbit coupling", "program": "dft", "known_error": "In our tests HSE06 closed several narrow gaps, of up to 0.3 eV, and an optical one of 0.75 eV. A zero can also be false where the real crystal has a lower symmetry."}, "notes": ["The calculation keeps the crystal's symmetry, so it could miss a gap that needs orbitals or charges to order, or atoms to pair."], "values": {"band_gap_eV": 0.0}, "structure": {"cell": {"a": 4.54, "c": 9.081}, "sites": [["Pd", "4e", 0, 0, 0.3324], ["As", "2a", 0, 0, 0], ["O", "4f", 0.2945, 0.2945, 0], ["O", "8j", 0.3128, 0.3128, 0.3435]], "relaxed_in": "r²SCAN", "starting_structure": "a calculated one from the Alexandria database"}, "ground_state": {"method": "r²SCAN", "program": "dft", "energy_above_hull_meV_per_atom": 31, "band_gap_eV": 0.0, "magnetic_order": "none"}, "run_times": {"this_property": ["HSE06 single point with band energies (18 atoms, 72 k-points, bands at 5 k-points): 27 s on 16 vCPUs (AMD EPYC).", "HSE06 single point (18 atoms, 72 k-points): 17 s on 16 vCPUs (AMD EPYC).", "Together these used 12 vCPU-minutes."]}}